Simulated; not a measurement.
{"formula": "C20H20CuF6N4P", "space_group": "I-4", "property": "Bader charges", "method": {"name": "r²SCAN+rVV10, with Bader's analysis of the density", "program": "our DFT code", "known_error": "In our tests on over 100 crystals, our DFT code's and VASP's mean charges of an element differed by 0.01 e in the median, and by about 0.3 e at most, in perchlorates, where our DFT code's match a calculation with all the electrons."}, "notes": ["Sites are numbered by element in the order of the structure's list, and are given only where an element's atoms differ by 0.05 e or more.", "A Bader charge is not an oxidation state: in a salt it's usually smaller, and in an alloy it also counts how the atoms share the space.", "Our own script averages the atoms' charges, and gives any maximum of the density on a bond between two like atoms of a non-metal or metalloid to those atoms.", "The remaining notes are on the crystal's structure and ground state.", "r²SCAN+rVV10 puts Cu's and Ag's filled d levels too high, so such a compound's gap is typically 0.6 to 1.1 eV too narrow, and can close."], "values": {"mean_charges_e": {"N": -1.32, "H": 0.09, "Cu": 0.78, "C": 0.19, "P": 3.99, "F": -0.83}, "charges_of_unlike_sites_e": {"C1": 0.51, "C2": 0.51, "C3": -0.03, "C4": -0.02, "C5": -0.03}, "mean_basin_volumes_Å3": {"N": 13.8, "H": 6.2, "Cu": 13.3, "C": 10.8, "P": 2.2, "F": 14.9}}, "structure": {"cell": {"a": 12.279, "c": 6.71}, "sites": [["N", "8g", 0.0768, 0.1072, 0.8273], ["H", "8g", -0.0151, 0.8301, 0.2985], ["H", "8g", -0.0054, 0.2414, 0.937], ["H", "8g", 0.0812, 0.373, 0.7066], ["H", "8g", 0.1071, 0.7285, 0.5243], ["H", "8g", 0.1943, 0.7231, 0.0323], ["Cu", "2a", 0, 0, 0], ["C", "8g", 0.0546, 0.2145, 0.8291], ["C", "8g", 0.0716, 0.847, 0.301], ["C", "8g", 0.1045, 0.288, 0.7022], ["C", "8g", 0.1403, 0.7912, 0.4289], ["C", "8g", 0.1833, 0.2504, 0.5701], ["P", "2c", 0, 0.5, 0.25], ["F", "4f", 0, 0.5, 0.0075], ["F", "8g", 0.0458, 0.3767, 0.2495]], "relaxed_in": "r²SCAN+rVV10", "starting_structure": "a measured one from the Crystallography Open Database"}, "ground_state": {"method": "r²SCAN+rVV10", "program": "our DFT code", "energy_above_hull_meV_per_atom": 195, "magnetic_order": "none"}, "notes_on_the_results": {"notes": ["The remaining notes are on the crystal's structure and ground state.", "Its volume ends 6% smaller than in the measured structure from which it began. The calculation leaves out thermal and zero-point expansion."]}, "run_times": {"this_property": ["Our DFT code, r²SCAN+rVV10 single point with Bader charges (52 atoms, 81 k-points): 51 s on 16 vCPUs (AMD EPYC)."]}}